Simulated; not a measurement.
{"property": "binding of a point defect to a dislocation", "host": "AlSb", "host_structure": "zinc-blende", "dislocation": "90° Shockley partial", "burgers_vector": "1/6⟨112⟩, 2.52 Å long", "line": "⟨110⟩", "glide_plane": "{111}", "core": "Al core", "form": "glide set, with the double-period reconstruction", "defect": "Sb in place of Al", "series": ["Substitutes for Al, and its vacancy, at the 90° Shockley partial (Al core; double period) in AlSb, by defect", "Sb in place of Al at the dislocations of AlSb, by dislocation"], "definition": "The defect's energy in the perfect crystal less that at its best place found at the core, each over the same cell without it, so that a positive value means attraction. The defect is defined by the atoms added and removed, and may take any shape. The main value has the Fermi level at the middle of each method's own gap, and on each side the charge that HSE06 makes stable there, among those found. The cores' own bands keep their filling.", "cell": "A periodic cell of 576 atoms, 17.5 Å long along the line, has two straight dislocations of opposite sign, joined by a ribbon of intrinsic stacking fault. Each lies 21 Å from the nearest other, and the cell was strained to cancel its mean stress, except along the line. The two cores are chemically unlike, and can carry opposite charges, which shifts each one's electrostatic potential. One dislocation takes the defect.", "method": "Plane-wave PAW DFT in our DFT code, at 0 K, with no vibrations or spin–orbit coupling. Every run has a cutoff of 330 eV (the middle of its fade, and below the program's default for many elements), with our DFT code's larger frozen core for Sb, and Gaussian smearing of 0.01 eV. r²SCAN relaxed the structures, at its own lattice. The values in HSE06 and a dielectric-dependent r²SCAN hybrid (9.7% exact exchange, which is 1/ε∞ in r²SCAN) are single points on those. Each supercell's energy follows our DFT code's search for lower electronic states, magnetic ones included. The reference is a perfect supercell of 576 atoms with the same length along the line. Forces are under 0.02 eV/Å, at the k-point (¼, ¼, ¼). Charged cells have Kumagai and Oba's correction, with r²SCAN's static permittivity (a mean of 11.6), and the two cells are aligned by the potential at the atoms farthest from the cores. A charge counts only where our own test finds its carriers bound to the defect, and not spread through the cell or along a core. A carrier that only a hybrid's own relaxation would trap is missed.", "search": "At the core the learned potential PET-MAD made 64 relaxations, from unlike sites and from random leaps. At each charge of the main search another learned potential relaxed 44 starts. DFT relaxed 32 structures: the lowest of those and some sites picked for their strain or bonding, and at other charges its own lowest and some with a bond opened. The perfect crystal was searched likewise, with 18 in DFT.", "known_errors": "This kind of calculation missed its small check against measurements. In Si, r²SCAN binds neutral O 44% and neutral B 90% more strongly than measured, and neutral Au 53% more weakly, though measurements average over sites. A weaker check of sites, mostly against images of nitride alloys, passed with 9 of 10: in eight cases in GaN, AlN and diamond (four from one experiment) r²SCAN puts the solute on the observed side of the core, as its size alone would, and in GaN it picks the dislocation that gathers more Al, but not the one that gathers more Mg. Binding energies in other hosts, and the charge levels, are unchecked. In 15 repeats, a cell with 1.8 times the atoms changed r²SCAN's binding by 0.025 eV (3%) on average, and by up to 0.08 eV (20%) for a charged dopant in GaAs. In 5, a longer line changed it by 0.016 eV (1%) on average. In 29 random cases, two searches from different seeds, one twice as wide and neither with exchanges of atoms, gave main values within 0.05 eV in 25. For a vacancy and an interstitial in SiC they differed by 0.6 and 0.7 eV (19 and 66%). In 6 cases the energy at some charge differed by over 0.1 eV, so the other charges and the levels are less sure. On 67 bindings in 14 semiconductors, r²SCAN in VASP differed by 0.024 eV (2%) on average, and at most by 0.18 eV (43%), for Cu in InP. That leaves out five in which VASP ended in another spin state, and those in which it gave no value. In 58 tests of r²SCAN, PBEsol and RPBE on small cells, these settings gave forces within 0.5% of those at 600 eV with the default cores.", "doubts": ["A charged defect's binding here includes the electrostatic potential of a charged line, which depends on the distance to the other core, and in a real crystal on its screening."], "charge": {"at_the_core": 1, "in_the_perfect_crystal": 1}, "binding_energy_eV": {"r²SCAN": 1.37, "HSE06": 1.37, "dielectric-dependent r²SCAN hybrid": 1.44}, "agreement": "All find attraction. They span 0.07 eV, or 5% of their mean size.", "by_charge": {"+3": {"r²SCAN at the core": "1 Al + 3 Sb at 2.82–2.90 Å, 1.0 μB, but not stable while the clean core is neutral, so the core itself may hold these carriers", "r²SCAN in the perfect crystal": "not calculated"}, "+2": {"r²SCAN at the core": "1 Al + 3 Sb at 2.83–2.91 Å, 0.0 μB", "r²SCAN in the perfect crystal": "4 Sb at 2.86 Å, 0.0 μB", "binding_eV": {"r²SCAN": 1.73, "HSE06": 1.72}}, "+1": {"r²SCAN at the core": "1 Al + 3 Sb at 2.77–3.14 Å, 1.0 μB", "r²SCAN in the perfect crystal": "4 Sb at 2.91 Å, 1.0 μB", "binding_eV": {"r²SCAN": 1.37, "HSE06": 1.37}}, "0": {"r²SCAN at the core": "4 Sb at 2.92–3.10 Å, 0.0 μB", "r²SCAN in the perfect crystal": "4 Sb at 2.95–2.96 Å, 0.0 μB", "binding_eV": {"r²SCAN": 0.55, "HSE06": 0.57}}, "−1": {"r²SCAN at the core": "not calculated", "r²SCAN in the perfect crystal": "3 Sb + 3 Al at 2.88–3.49 Å, 1.0 μB"}, "−2": {"r²SCAN at the core": "changes the other dislocation's bonds, probably by passing carriers to it", "r²SCAN in the perfect crystal": "1 Al + 4 Sb at 2.92–3.52 Å, 0.0 μB"}}, "charge_levels": {"about": "Transitions between the charges that count, in eV above the perfect crystal's valence edge, so with no shallow, hydrogen-like ones. HSE06 has only the charges that r²SCAN makes stable, or nearly so, in or near its gap, at the core or in the crystal. The core's are given only within the window in which the clean core stays neutral, as judged by the clean array's bands and by opening a bond to trap two carriers.", "r²SCAN": {"crystal's_gap": 1.52, "in_the_perfect_crystal": {"+2/+1": 0.28, "+1/0": 0.71}, "window": [0.31, 0.85], "at_the_core": {"+2/+1": 0.64}, "binding_eV_with_the_Fermi_level_at_the_window's_ends": [1.7, 1.23]}, "HSE06": {"crystal's_gap": 1.79, "in_the_perfect_crystal": {"+2/+1": 0.52, "+1/0": 0.91, "0/−1": 1.7, "−1/−2": 1.75}, "window": [0.37, 1.15], "at_the_core": {"+2/+1": 0.87}, "binding_eV_with_the_Fermi_level_at_the_window's_ends": [1.72, 1.13]}}, "by_place": {"about": "r²SCAN's binding at each unlike place that it relaxed, with the charge 0 there and in the perfect crystal. It leaves out 12 where the defect didn't hold that charge or the other dislocation changed, which may be lower.", "columns": ["x from the core's middle (Å)", "y", "the clean site's volume (% over the crystal's)", "nearest atoms", "binding (eV)"], "rows": [[-0.1, -3.3, 5.9, "4 Sb at 2.92–3.10 Å", 0.55], [10.1, -10.6, 0.0, "4 Sb at 2.93–2.97 Å", 0.01, "between the dislocations"]]}, "structures_in_r²SCAN": {"about": "Of the main states. Atoms are given in Å from the guest, with z along the line, and at the core y normal to {111}. The crystal's nearest neighbours are 2.68 Å apart. A Löwdin charge depends on its basis, and suits only a comparison of the two places.", "clean_core": {"period_ang": 8.74, "in_8.74_ang_of_line": {"rings_of_3_4_5_or_7_atoms": {"5": 4, "7": 8}, "atoms_without_their_four_usual_neighbours": {"Al bonded to 1 Al and 3 Sb": 4}}, "shortest_and_longest_bonds_ang": {"Al–Sb": [2.62, 2.8], "Al–Al": [2.6, 2.6]}, "least_and_greatest_bond_angle_deg": [91, 136]}, "at_the_core": {"ang_from_the_core's_middle": 3.0, "side": "level with its middle", "clean_site's_Voronoi_volume_percent_over_the_crystal's": 0.2, "clean_site's_neighbours": {"Al": 1, "Sb": 3}, "electron's_potential_energy_at_the_clean_site_over_the_far_atoms'_eV": 0.83, "nearest_atoms": "1 Al + 3 Sb at 2.77–3.14 Å", "ang_off_its_site": 0.22, "host_atoms_that_moved_over_0.3_bonds": 0, "Lowdin_charge_e": 0.14, "moment_added_to_the_cell_muB": 1.0, "guest's_Hirshfeld_moment_muB": 0.18, "charge_correction_eV": 0.05, "atoms": ["Sb 0.00 0.00 0.00", "Al 2.42 0.14 1.35", "Sb -1.64 -1.05 2.04", "Sb -0.73 2.72 -0.28", "Sb -1.56 -1.05 -2.51", "Sb 3.72 -0.97 -0.69", "Al 1.79 3.55 -0.40", "Al -0.34 -0.13 4.17", "Al -1.04 -3.70 1.86", "Sb 2.94 2.69 1.81", "Sb 0.44 -4.39 -0.32", "Sb 2.14 -1.04 3.74", "Al -1.97 3.49 1.95", "Al -4.15 -0.11 1.87", "Al -1.06 -3.68 -2.49", "Al -1.96 3.41 -2.56", "Sb 2.93 2.59 -2.62", "Al -0.40 -0.18 -4.71", "Al 3.12 -3.59 -0.40", "Al -4.08 -0.14 -2.51"]}, "in_the_perfect_crystal": {"nearest_atoms": "4 Sb at 2.91 Å", "ang_off_its_site": 0.0, "host_atoms_that_moved_over_0.3_bonds": 0, "Lowdin_charge_e": 0.2, "moment_added_to_the_cell_muB": 1.0, "guest's_Hirshfeld_moment_muB": 0.05, "charge_correction_eV": 0.05, "atoms": ["Sb 0.00 0.00 0.00", "Sb 1.38 -0.97 2.37", "Sb 1.38 -0.97 -2.37", "Sb 0.01 2.91 0.00", "Sb -2.75 -0.97 0.00", "Al -0.02 0.02 -4.43", "Al -0.02 0.02 4.43", "Al -1.29 3.61 -2.24", "Al -3.83 0.02 -2.24", "Al -3.83 0.02 2.24", "Al -1.29 3.61 2.24", "Al -2.54 -3.64 0.00", "Al 1.27 -3.64 2.20", "Al 1.27 -3.64 -2.20", "Al 3.86 0.02 -2.20", "Al 2.59 3.61 0.00", "Al 3.86 0.02 2.20"]}}, "run_times": ["r²SCAN relaxation of the host alone in the dipole's cell, with a search for lower electronic states, in our DFT code (576 atoms): 659 s on 32 vCPUs (AMD EPYC).", "a search of a defect's sites and shapes, with the learned potential PET-MAD, 2 runs (576 atoms): 165 to 316 s each on 16 vCPUs (AMD EPYC, Intel Xeon).", "r²SCAN relaxation of the defect in the dipole's cell, with a search for lower electronic states, in our DFT code, 32 runs (576 atoms): 36 to 292 s each on one H100.", "relaxations with a learned potential, and not DFT, 10 runs (576 atoms): 3 to 9 s each on one shared H100.", "HSE06 single point of the defect in the dipole's cell, with a search for lower electronic states, in our DFT code, 4 runs (576 atoms): 67 to 74 s each on one H100.", "HSE06 single point of the host alone in the dipole's cell, with a search for lower electronic states, in our DFT code (576 atoms): 63 s on one H100.", "r²SCAN relaxation of carriers that the clean core traps, in the dipole's cell, with a search for lower electronic states, in our DFT code, 2 runs (576 atoms): 35 to 84 s each on one H100.", "HSE06 single point of carriers that the clean core traps, in the dipole's cell, with a search for lower electronic states, in our DFT code (576 atoms): 69 s on one H100.", "dielectric-dependent r²SCAN hybrid single point of the defect in the dipole's cell, with a search for lower electronic states, in our DFT code (576 atoms): 114 s on one H100.", "dielectric-dependent r²SCAN hybrid single point of the host alone in the dipole's cell, with a search for lower electronic states, in our DFT code (576 atoms): 90 s on one H100.", "r²SCAN relaxation of the host alone in the perfect supercell, with a search for lower electronic states, in our DFT code (576 atoms): 31 s on one H100.", "r²SCAN relaxation of the defect in the perfect supercell, with a search for lower electronic states, in our DFT code, 18 runs (576 atoms): 34 to 106 s each on one H100.", "HSE06 single point of the defect in the perfect supercell, with a search for lower electronic states, in our DFT code, 5 runs (576 atoms): 65 to 76 s each on one H100.", "HSE06 single point of the host alone in the perfect supercell, with a search for lower electronic states, in our DFT code (576 atoms): 67 s on one H100.", "dielectric-dependent r²SCAN hybrid single point of the defect in the perfect supercell, with a search for lower electronic states, in our DFT code (576 atoms): 95 s on one H100.", "dielectric-dependent r²SCAN hybrid single point of the host alone in the perfect supercell, with a search for lower electronic states, in our DFT code (576 atoms): 93 s on one H100."]}